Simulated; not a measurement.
{"formula": "LiLa2SbO6", "space_group": "P2_1/c", "property": "spin–orbit splittings at the band edges", "method": {"name": "r²SCAN with spin–orbit coupling", "program": "dft", "known_error": "In our tests on 11 semiconductors with no atom heavier than tellurium, r²SCAN's split-off energies were typically 5% under the measured ones (in Carrier and Wei, arXiv:cond-mat/0403409), while its gaps are usually too narrow, and its spin splittings have had only one test against measurement (Sakano et al., arXiv:1205.3005)."}, "notes": ["The bands, and so the gap, were made self-consistent with spin–orbit coupling, with no atom moved.", "The crystal has an inversion, which with time reversal keeps every level twofold, so no band's spins are split.", "Coordinates of k are in the reciprocal axes of the conventional cell.", "The remaining notes are on the crystal's structure and ground state.", "The gap in r²SCAN is typically 20 to 30% too narrow, by our tests."], "values": {"r²SCAN_gap_without_the_coupling_eV": 4.93, "r²SCAN_gap_with_the_coupling_eV": 4.93, "valence_top_at": "zone-boundary point k = (0.5, 0, 0)", "conduction_bottom_at": "Γ", "valence_spin_splitting_meV": 0, "valence_spin_splitting_coefficient_α_eV_Å": 0, "conduction_spin_splitting_meV": 0, "conduction_spin_splitting_coefficient_α_eV_Å": 0}, "structure": {"cell": {"a": 5.625, "b": 5.734, "c": 9.744, "beta": 125.01}, "sites": [["Li", "2a", 0, 0, 0], ["La", "4e", 0.2383, 0.0452, 0.749], ["Sb", "2d", 0.5, 0, 0.5], ["O", "4e", 0.1725, 0.1969, 0.4549], ["O", "4e", 0.2566, 0.718, 0.4507], ["O", "4e", 0.349, 0.0264, 0.2598]], "relaxed_in": "r²SCAN", "starting_structure": "a measured one from the Crystallography Open Database"}, "ground_state": {"method": "r²SCAN", "program": "dft", "energy_above_hull_meV_per_atom": 0, "magnetic_order": "none"}, "notes_on_the_results": {"notes": ["Without the coupling, neither edge is a threefold level that lies clear of the other bands, so no split-off energy is given."]}, "run_times": {"this_property": ["r²SCAN+SOC single point with band energies (20 atoms, 36 k-points, with a search for the band edges over many further k-points): 19 s on 16 vCPUs (AMD EPYC)."]}}